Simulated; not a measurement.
{"formula": "SnGeTe2", "space_group": "R3m", "property": "Bader charges", "method": {"name": "r²SCAN+rVV10, with Bader's analysis of the density", "program": "our DFT code", "known_error": "In our tests on over 100 crystals, our DFT code's and VASP's mean charges of an element differed by 0.01 e in the median, and by about 0.3 e at most, in perchlorates, where our DFT code's match a calculation with all the electrons."}, "notes": ["Sites are numbered by element in the order of the structure's list, and are given only where an element's atoms differ by 0.05 e or more.", "A Bader charge is not an oxidation state: in a salt it's usually smaller, and in an alloy it also counts how the atoms share the space.", "Our own script averages the atoms' charges, and gives any maximum of the density on a bond between two like atoms of a non-metal or metalloid to those atoms.", "The values leave out spin–orbit coupling.", "The remaining notes are on the crystal's structure and ground state.", "With spin–orbit coupling a gap in r²SCAN+rVV10 is usually too narrow, so it needn't be nearer the real one than the gap without."], "caution": "The crystal's structure or ground state is in some doubt; see the notes after the results.", "values": {"mean_charges_e": {"Sn": 0.59, "Ge": 0.41, "Te": -0.5}, "charges_of_unlike_sites_e": {"Te1": -0.55, "Te2": -0.45}, "mean_basin_volumes_Å3": {"Sn": 30.2, "Ge": 21.2, "Te": 36.7}}, "structure": {"cell": {"a": 4.184, "c": 24.708}, "sites": [["Sn", "3a", 0, 0, 0], ["Ge", "3a", 0, 0, 0.1752], ["Te", "3a", 0, 0, 0.5974], ["Te", "3a", 0, 0, 0.7841]], "relaxed_in": "r²SCAN+rVV10", "starting_structure": "a calculated one from the Alexandria database"}, "ground_state": {"method": "r²SCAN+rVV10", "program": "our DFT code", "energy_above_hull_meV_per_atom": 63, "magnetic_order": "none"}, "notes_on_the_results": {"notes": ["The remaining notes are on the crystal's structure and ground state.", "Another structure of this formula, one from Alexandria in space group R-3m, lies 27 meV per atom below the crystal.", "In r²SCAN+rVV10, a gap as narrow as this crystal's is often half the real one, or less."]}, "run_times": {"this_property": ["Our DFT code, r²SCAN+rVV10 single point with Bader charges (4 atoms, 392 k-points): 9 s on 4 vCPUs (AMD EPYC)."]}}